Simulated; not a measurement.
{"formula": "Zr2RhAu", "space_group": "P4/mmm", "property": "Mössbauer parameters", "of": {"nucleus": "197Au"}, "method": {"name": "r²SCAN", "program": "dft", "known_error": "Those of linear gold(I) were 11 to 38% too small, and those of square-planar gold(III) up to 1.9 mm/s off, most of all where the measured one is near zero. These runs use the DFT code's usual PAW data, as the ground state did."}, "notes": ["The hyperfine field rests on the calculated magnetic order, leaves out its orbital and dipolar parts, which can be as large, and isn't given as a value. It has hardly been tested at this nucleus, and may be several times off.", "Spin–orbit coupling is left out, which can move the gradients at and beside Au. In our tests it moved some heavy elements' by next to nothing, and Bi's in Bi₂Se₃ by over half.", "The gradients are those of the magnetic state, whose order, uneven filling of the orbitals or slight distortion can give a site a gradient or an asymmetry that the structure's symmetry forbids.", "The line was fitted to shifts from −1.47 to +2.45 mm/s, so one outside that range may be further off."], "caution": "The crystal's structure or ground state is in some doubt; see the notes after the results.", "structure": {"cell": {"a": 3.167, "c": 7.456}, "sites": [["Zr", "2g", 0, 0, 0.2333], ["Rh", "1c", 0.5, 0.5, 0], ["Au", "1d", 0.5, 0.5, 0.5]], "relaxed_in": "r²SCAN", "starting_structure": "a calculated one from the Alexandria database"}, "values": {"sites": {"Au": {"isomer_shift_mm_per_s": null, "quadrupole_splitting_mm_per_s": -0.8, "Vzz_1e21_V_per_m2": -7.52, "asymmetry": 0, "Vzz_axis": "along c", "contact_hyperfine_field_T": null}}}, "ground_state": {"method": "r²SCAN", "program": "dft", "energy_above_hull_meV_per_atom": 98, "magnetic_order": "antiferromagnetic", "kind_of_order_is_decided_in_this_method": false}, "notes_on_the_results": {"notes": ["The parameters are for atoms at rest. Velocities are for the γ ray of 77.3 keV. The splitting has the sign of eQVzz, for the ground level's tabulated quadrupole moment Q of +547 mb (Stone, IAEA, INDC(NDS)-0833, 2021).", "At Au the isomer shift comes out as +5.19 mm/s.", "At Au the calculation gives a contact hyperfine field of zero.", "By Löwdin's projections in the DFT code, Au's d orbitals hold 9.56 electrons, and dxy + dx²−y² − (dxz + dyz)/2 − dz² is +0.04, with z along the axis of Vzz. These counts move charge from anions to cations, so they compare only between sites with like neighbours, and to about 0.03 electron. A positive imbalance makes Vzz more positive, but uneven p orbitals, which aren't counted, often outweigh it.", "The isomer shift is against a source in Pt, from the density at the nucleus by a straight line that is fitted to the measured shifts of 12 sites. It misses those by nearly a fifth of their range, so the shift isn't given as a value.", "The remaining notes are on the crystal's structure and ground state.", "The magnetic order is undecided, since the lowest states are too close to rank with confidence. Only some starts reach its moments, and DFT often gives such a metal moments that the real one lacks, so this one's may not be real."]}, "run_times": {"this_property": ["r²SCAN single point with electric field gradients (4 atoms, 13,520 k-points, spin-polarised): 79 s on 16 vCPUs (Intel Xeon).", "r²SCAN single point with electric field gradients on a coarser k-mesh as a check (4 atoms, 5,184 k-points, spin-polarised): 1.8 min on 4 vCPUs (Intel Xeon).", "r²SCAN single point (4 atoms, 2,700 k-points, spin-polarised): 2.6 min on 4 vCPUs (Intel Xeon).", "Together these used 39 vCPU-minutes."]}}